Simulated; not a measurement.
{"formula": "Sr2Ca(PO4)2", "space_group": "R-3m", "property": "phonon spectrum", "method": {"name": "harmonic phonons by finite displacements in r²SCAN", "program": "Our DFT code for the forces and phonopy 4.13 for the interpolation, with our own scripts for the force constants and sums", "known_error": "In our tests of r²SCAN, 11 of 136 crystals with a measured structure had an imaginary mode, and in 7 crystals whose lowest mode was at 20i to 73i cm⁻¹, VASP's lay within 9 cm⁻¹ of it."}, "notes": ["The force constants are from frozen waves at 4 distinct wavevectors, on a superlattice that is at least 10 Å across.", "The LO–TO splitting is from Born charges and ε∞ found by perturbation theory in our DFT code with r²SCAN.", "The optical frequencies at Γ are without the shift of the longitudinal modes.", "The zone's boundary is listed only where a wave doubles the cell.", "The dispersion's lines are in the reciprocal axes of the conventional cell, and run from Γ up to the wave that doubles the primitive cell. A point with * is interpolated, which is least sure for the lowest branches, and can make a real mode imaginary. At ζ = 0 the longitudinal modes have their shift for that direction.", "A negative frequency is an imaginary one.", "Wavevectors q are in the reciprocal axes of the conventional cell.", "The remaining notes are on the crystal's structure and ground state.", "The gap in r²SCAN is typically 20 to 30% too narrow, by our tests."], "caution": "Some of these results are doubtful; see the notes after them.", "values": {"has_imaginary_modes": true, "most_imaginary_frequency_cm-1": -55, "most_imaginary_at": "q = (0, 0, 3/2)", "highest_frequency_cm-1": 1198, "optical_frequencies_at_gamma_cm-1": [-16, -16, 135, 135, 144, 144, 150, 153, 173, 175, 175, 181, 181, 212, 212, 215, 232, 250, 403, 403, 437, 437, 553, 553, 557, 565, 565, 618, 949, 960, 992, 992, 1000, 1000, 1101, 1108], "highest_longitudinal_frequency_at_gamma_cm-1": 1197, "frequencies_at_zone_boundary_cm-1": {"q = (0, 0, 3/2)": [-55, -55, 80, 80, 87, 87, 135, 148, 149, 149, 175, 175, 175, 186, 186, 189, 197, 209, 209, 242, 296, 417, 417, 428, 428, 551, 551, 567, 567, 607, 607, 953, 960, 991, 991, 1002, 1002, 1103, 1198], "q = (1/2, 0, 1/2)": [28, 90, 96, 99, 101, 126, 132, 146, 147, 153, 163, 185, 186, 204, 214, 223, 229, 245, 246, 252, 258, 402, 402, 421, 460, 547, 557, 568, 574, 582, 602, 940, 944, 990, 1000, 1029, 1071, 1103, 1113], "q = (0, 1/2, 1)": [37, 81, 98, 106, 110, 110, 128, 149, 152, 175, 176, 178, 183, 197, 203, 226, 232, 236, 244, 245, 263, 396, 427, 434, 434, 545, 555, 570, 578, 581, 600, 941, 944, 990, 1000, 1048, 1049, 1113, 1115]}, "dispersion_cm-1": {"(ζ, 0, 0)": {"ζ = 0": [-16, 0, 0, 0, 77, 135, 144, 144, 150, 153, 173, 174, 175, 175, 181, 181, 212, 215, 232, 250, 299, 403, 403, 437, 437, 553, 557, 565, 565, 574, 618, 949, 960, 992, 992, 1000, 1093, 1101, 1108], "ζ = 3/4*": [-30, 75, 80, 89, 102, 113, 135, 144, 145, 162, 164, 180, 187, 196, 201, 208, 213, 217, 222, 242, 282, 410, 410, 425, 445, 549, 550, 567, 570, 591, 606, 942, 953, 990, 1001, 1015, 1041, 1098, 1157], "ζ = 1*": [-48, -48, 57, 57, 107, 107, 112, 148, 148, 148, 172, 175, 176, 176, 184, 184, 210, 210, 216, 243, 302, 412, 412, 431, 431, 551, 551, 566, 566, 598, 614, 954, 960, 991, 991, 1001, 1001, 1103, 1198], "ζ = 3/2": [37, 81, 98, 106, 110, 110, 128, 149, 152, 175, 176, 178, 183, 197, 203, 226, 232, 236, 244, 245, 263, 396, 427, 434, 434, 545, 555, 570, 578, 581, 600, 941, 944, 990, 1000, 1048, 1049, 1113, 1115]}, "(ζ, ζ, 0)": {"ζ = 0": [-16, 0, 0, 0, 77, 135, 144, 144, 150, 153, 173, 174, 175, 175, 181, 181, 212, 215, 232, 250, 299, 403, 403, 437, 437, 553, 557, 565, 565, 574, 618, 949, 960, 992, 992, 1000, 1093, 1101, 1108], "ζ = 1/3*": [52, 60, 94, 111, 114, 124, 144, 147, 162, 168, 170, 188, 190, 211, 219, 221, 228, 231, 237, 244, 254, 398, 415, 431, 446, 543, 557, 573, 576, 582, 599, 940, 941, 999, 1000, 1045, 1062, 1099, 1108], "ζ = 1/2": [37, 81, 98, 106, 110, 110, 128, 149, 152, 175, 176, 178, 183, 197, 203, 226, 232, 236, 244, 245, 263, 396, 427, 434, 434, 545, 555, 570, 578, 581, 600, 941, 944, 990, 1000, 1048, 1049, 1113, 1115]}, "(0, 0, ζ)": {"ζ = 0": [-16, -16, 0, 0, 0, 135, 135, 144, 144, 150, 153, 173, 175, 175, 181, 181, 212, 212, 229, 250, 317, 403, 403, 437, 437, 553, 553, 565, 565, 588, 618, 955, 960, 992, 992, 1000, 1000, 1101, 1197], "ζ = 3/4*": [-41, -41, 43, 43, 88, 118, 118, 147, 147, 149, 165, 174, 176, 176, 182, 182, 211, 211, 224, 244, 307, 408, 408, 434, 434, 552, 552, 566, 566, 594, 616, 954, 960, 991, 991, 1001, 1001, 1102, 1198], "ζ = 3/2": [-55, -55, 80, 80, 87, 87, 135, 148, 149, 149, 175, 175, 175, 186, 186, 189, 197, 209, 209, 242, 296, 417, 417, 428, 428, 551, 551, 567, 567, 607, 607, 953, 960, 991, 991, 1002, 1002, 1103, 1198]}}, "density_of_states": {"bin_width_cm-1": 100, "percent_of_modes": [9, 26, 18, 1, 9, 13, 2, 0, 0, 9, 8, 4], "percent_imaginary": 0.7}, "mean_frequency_cm-1": null, "zero_point_energy_meV_per_atom": null, "vibrational_entropy_J_per_K_mol_atoms": null, "isochoric_heat_capacity_J_per_K_mol_atoms": null}, "structure": {"cell": {"a": 5.348, "c": 19.52}, "sites": [["Sr", "6c", 0, 0, 0.2049], ["Ca", "3a", 0, 0, 0], ["P", "6c", 0, 0, 0.4037], ["O", "6c", 0, 0, 0.3258], ["O", "18h", 0.1576, 0.8424, 0.5696]], "relaxed_in": "r²SCAN", "starting_structure": "a calculated one, made by putting other elements into a structure from the Materials Project or the Crystallography Open Database and relaxing it with the learned potential PET-OMat"}, "ground_state": {"method": "r²SCAN", "program": "our DFT code", "energy_above_hull_meV_per_atom": 14, "magnetic_order": "none"}, "notes_on_the_results": {"notes": ["There are imaginary modes at 2 of the 4 wavevectors that were calculated. The lowest calculated mode is 55i cm⁻¹ at q = (0, 0, 3/2). It has 62% of its kinetic energy on O and 36% on Ca, and moves the atoms mostly perpendicular to c. O moves furthest. So the crystal would distort at 0 K, unless zero-point motion prevents it. Heat can make such a structure stable, which harmonic phonons can't show.", "The sums over the modes don't count as values, since they need every mode to be real. With every imaginary mode, which is 0.7% of all, taken as a real one of the same size, the sums over the zone give a mean frequency of 430 cm⁻¹, a zero-point energy of 80.0 meV per atom, and at 298 K an entropy of 20.7 and a heat capacity of 17.5 J/(K·mol of atoms). The lowest gap in the spectrum runs from 317 to 396 cm⁻¹."]}, "run_times": {"this_property": ["Our DFT code, r²SCAN single point, 13 runs (13 atoms, 128 k-points): 8 to 23 s each on 4 vCPUs (AMD EPYC), summing to 4.2 min.", "Our DFT code, r²SCAN single point, 32 runs (26 atoms, 64 k-points): 11 to 17 s each on 16 vCPUs (AMD EPYC), summing to 7.1 min.", "Our DFT code, r²SCAN DFPT permittivity and Born charges with their ground state (13 atoms, 108 k-points, further k-points of its own for the field's response): 22 s on 4 vCPUs (Intel Xeon Platinum 8488C).", "phonopy, phonon spectrum and thermal properties from given force constants (13 atoms): 4 s on 4 vCPUs (AMD EPYC).", "phonopy, phonon density of states from given force constants (13 atoms): 3 s on 4 vCPUs (AMD EPYC).", "phonopy, phonon dispersion from given force constants (13 atoms): 1 s on 4 vCPUs (AMD EPYC).", "Together these used 2.2 vCPU-hours."]}}